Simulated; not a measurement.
{"formula": "KCuMnCl5", "space_group": "C2/c", "property": "a calculation that gave no result", "of": {"calculation": "magnetocrystalline anisotropy", "settings": {"functional": "r2SCAN", "self-consistent": false}}, "method": {"name": "magnetocrystalline anisotropy, for the crystal as relaxed in r²SCAN+U+rVV10 (U = 1.7 eV on Mn)", "program": "dft"}, "notes": ["The remaining notes are on the crystal's structure and ground state.", "r²SCAN binds monovalent Cu in halides too weakly against divalent Cu and the metal, by 0.3 to 0.5 eV for each Cu atom in our tests against measurement. So it makes the real CuCl, CuBr and CuI unstable, and halides with less Cu too stable.", "r²SCAN+U+rVV10 can choose the wrong magnetic order, or give one to a crystal that really has none."], "caution": "The crystal's structure or ground state is in some doubt; see the notes after the results.", "structure": {"cell": {"a": 7.848, "b": 11.712, "c": 9.15, "beta": 110.86}, "sites": [["K", "4e", 0, 0.333, 0.25], ["Cu", "4e", 0, 0.6742, 0.25], ["Mn", "4a", 0, 0, 0], ["Cl", "4e", 0, 0.0708, 0.25], ["Cl", "8f", 0.0816, 0.2061, 0.5934], ["Cl", "8f", 0.1687, 0.4473, 0.9368]], "relaxed_in": "r²SCAN+U+rVV10 (U = 1.7 eV on Mn)", "starting_structure": "a calculated one from the Alexandria database"}, "ground_state": {"method": "r²SCAN+U+rVV10", "program": "dft", "energy_above_hull_meV_per_atom": 53, "magnetic_order": "ferrimagnetic"}, "notes_on_the_results": {"notes": ["The anisotropy is not settled, since the spins' response to spin–orbit coupling comes out unstable. An unstable response may be the method's fault, or the calculated collinear order may be no minimum.", "The remaining notes are on the crystal's structure and ground state.", "The gap depends on the magnetic order: on the k-points of the final runs in r²SCAN+U+rVV10, an order with opposed spins at +4.8 meV per Cu or Mn atom has a gap of about 0.5 eV, where the given order has none.", "The crystal has moments on Cu, which has no U, and in our tests on such compounds so narrow a gap in r²SCAN+U+rVV10 was typically a seventh of HSE06's."]}, "run_times": {"this_calculation": ["r²SCAN single point with force-theorem magnetic anisotropy, stopped by an error, 3 runs (16 atoms, 96 k-points, spin-polarised): 88 s to 2.5 min each on 16 vCPUs (Intel Xeon), summing to 5.5 min."]}}